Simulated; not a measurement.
{"formula": "CoSb2O3Cl2", "space_group": "P-1", "property": "one free layer's structure and bands, and the energy to peel it off the crystal", "method": {"name": "r²SCAN+U+rVV10 (U = 2.3 eV on Co), with HSE06 for the gap that is marked so", "program": "dft", "known_error": "Layers with moments or a Hubbard U are all but untested against measurement, and in our tests of r²SCAN+rVV10 on others its exfoliation energies lay within the wide scatter of measurements for three crystals and 35% under the one measurement for a fourth, the gaps of 11 monolayers were on average a fifth narrower than tunnelling spectra give on a substrate (which itself narrows them), and the ionisation energies of three dichalcogenides were within 0.15 eV of the usual values on a substrate, so that with the narrow gaps their affinities came out 0.4 to 0.6 eV too large, while wide-gap BN's ionisation energy was 1.5 eV too small. Those tests were all without HSE06."}, "notes": ["Here k is in the reciprocal vectors of the layer's cell.", "The layer's gap and levels depend on the Hubbard U, and on the program: in our tests on three such layers, two programs' gaps differed by 0.03 to 0.5 eV.", "The layer's other figures leave out spin–orbit coupling.", "The free layer keeps the order of spins that it has within the crystal, and no other was tried.", "The shortest contact between the crystal's layers is Cl–Cl.", "The layer was relaxed with about 14 Å of vacuum between its images, keeping its symmetry, and wasn't tested for distortions or unstable vibrations. Its cell is converged to about 0.3% by its stress, with any steps made between relaxations in fixed cells.", "The space group and the ground state are the bulk crystal's, as are the sizes of the errors in the later notes, though their warnings about the method hold for the layer too.", "The remaining notes are on the crystal's structure and ground state.", "In our tests on oxides, the gap in r²SCAN with a U missed measured ones by 0.5 eV on average, and was about as often too wide as too narrow.", "r²SCAN+U+rVV10 can choose the wrong magnetic order, or give one to a crystal that really has none."], "caution": "Some of these results are doubtful; see the notes after them.", "structure": {"free_layer": {"layer_group_in_its_standard_setting": "p-1", "cell": {"a": 5.212, "b": 7.902, "gamma": 96.75}, "columns": ["element", "x", "y", "height_Å", "moment_within_its_sphere_μB"], "atoms": [["Co", 0.016, 0.7144, -0.122, 2.55], ["Co", 0.984, 0.2856, 0.122, -2.55], ["Sb", 0.515, 0.5246, -1.627, 0.0], ["Sb", 0.5485, 0.9761, -1.554, 0.0], ["Sb", 0.4515, 0.0239, 1.554, 0.0], ["Sb", 0.485, 0.4754, 1.627, 0.0], ["O", 0.6914, 0.758, -1.142, 0.02], ["O", 0.2771, 0.9209, -0.133, 0.04], ["O", 0.2631, 0.5308, -0.095, 0.01], ["O", 0.7369, 0.4692, 0.095, -0.01], ["O", 0.7229, 0.0791, 0.133, -0.04], ["O", 0.3086, 0.242, 1.142, -0.02], ["Cl", 0.1823, 0.7087, -2.74, 0.02], ["Cl", 0.0799, 0.2311, -2.129, -0.04], ["Cl", 0.9201, 0.7689, 2.129, 0.04], ["Cl", 0.8177, 0.2913, 2.74, -0.02]], "relaxed_in": "r²SCAN+U+rVV10 (U = 2.3 eV on Co)"}, "bulk_crystal": {"cell": {"a": 5.261, "b": 7.364, "c": 7.969, "alpha": 90.9, "beta": 81.94, "gamma": 79.44}, "sites": [["Co", "2i", 0.0201, 0.4836, 0.2885], ["Sb", "2i", 0.3931, 0.7138, 0.9829], ["Sb", "2i", 0.4278, 0.7237, 0.5367], ["O", "2i", 0.2649, 0.4912, 0.4718], ["O", "2i", 0.2733, 0.6517, 0.7662], ["O", "2i", 0.2823, 0.4831, 0.081], ["Cl", "2i", 0.1556, 0.2035, 0.7629], ["Cl", "2i", 0.2564, 0.1371, 0.285]], "relaxed_in": "r²SCAN+U+rVV10 (U = 2.3 eV on Co)", "starting_structure": "a calculated one from the Open Quantum Materials Database"}}, "values": {"exfoliation_energy_meV_per_Å2": 17.1, "exfoliation_energy_meV_per_atom": 44, "layer_band_gap_eV": 3.27, "layer_gap_is_direct": true, "layer_valence_top_at": "k = (0.5, 0)", "layer_conduction_bottom_at": "k = (0.5, 0)", "layer_band_gap_hse06_eV": 3.92, "layer_band_gap_with_spin_orbit_eV": 3.23, "layer_ionisation_energy_eV": 6.61, "layer_electron_affinity_eV": 3.34, "layer_magnetic_order": "antiferromagnetic", "layer_thickness_between_outermost_nuclei_Å": 5.48, "layer_strain_when_freed_percent": {"least": -1.9, "greatest": 0.4}, "layer_spacing_in_the_crystal_Å": 7.23, "shortest_contact_between_layers_Å": 3.58}, "ground_state": {"method": "r²SCAN+U+rVV10", "program": "dft", "energy_above_hull_meV_per_atom": 0, "magnetic_order": "antiferromagnetic"}, "notes_on_the_results": {"notes": ["Where the edges lie is less sure than the gap, since other valleys may come close.", "In HSE06, by the DFT code, at the same positions and without spin–orbit coupling, the layer's gap is 3.92 eV. The crystal's gap in HSE06 is 3.80 eV.", "In the DFT code's r²SCAN+U+rVV10, the layer's gap is 3.23 eV with spin–orbit coupling and 3.27 eV without. The run with the coupling was started with the spins along the layer's normal.", "Its electrons with a Hubbard U keep the orbitals that they fill in the crystal."]}, "run_times": {"this_property": ["r²SCAN+U+rVV10 single point, 12 runs (spin-polarised): from 9 s to 97 s (both of those: 32 atoms, 30 k-points) on 16 vCPUs, summing to 9.1 min.", "r²SCAN+U+rVV10 relaxation in a fixed cell, 5 runs (16 atoms, 15 k-points, spin-polarised, cell with vacuum): from 19 s to 69 s (both of those: 7 steps) on 16 vCPUs, summing to 4.0 min.", "r²SCAN+U+rVV10 single point with band energies, 5 runs (16 atoms, spin-polarised, cell with vacuum): from 26 s (15 k-points, bands at 9 k-points) to 1.8 min (15 k-points, bands at 59 k-points) on 16 vCPUs (Intel Xeon), summing to 4.9 min.", "HSE06 single point with band energies, 2 runs (12 k-points, spin-polarised): 45 s (32 atoms, bands at 2 k-points) and 96 s (16 atoms, bands at 4 k-points, cell with vacuum) on 32 vCPUs (Intel Xeon).", "r²SCAN+U+rVV10+SOC single point with band energies (16 atoms, 12 k-points, bands at 12 k-points, cell with vacuum): 78 s on 16 vCPUs (Intel Xeon).", "Together these used 6.4 vCPU-hours."]}}